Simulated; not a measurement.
{"formula": "Na4CuPd3O8", "space_group": "C2/m", "property": "relaxed structure and formation energy", "method": {"name": "r²SCAN+U (U = 3 eV on Cu)", "program": "dft", "known_error": "On oxides, oxysalts and halides of mono- and divalent Cu in our tests, each left out of the fit of its elements' energies, it missed measured formation enthalpies by 0.02 eV per atom on average. Its competing phases and elements may have used any of our builds. Put on one zero, their energies agreed within 0.13 meV per atom in nine of ten, but about one magnetic run in fifty ended in another state."}, "notes": ["A learned potential took the relaxation's first steps, and DFT finished it. No distortion of lower symmetry was looked for, except any that an order of spins or orbitals brings, so the crystal may be unstable against one.", "The hull is built from a list of measured and predicted phases of these elements, in the same method. Most of those were relaxed by a learned potential and then loosely by DFT, which in a few left the potential's cell as it was.", "The energies of the metals with a U, and of O₂, F₂ and Cl₂, each have a shift that is fitted to measured formation enthalpies.", "A label such as Na1 counts that element's sites, in the structure's order.", "The formation energy is relative to bcc Na, Cu's fitted energy, fcc Pd (ferromagnetic in r²SCAN, unlike the real metal; the moments lower that metal by about 10 meV per Pd atom) and O₂'s fitted energy.", "Our list of phases has no other structure of this formula, so none was compared.", "In our tests on ten oxides and oxychlorides of divalent Cu, the gap in r²SCAN with a U missed measured ones by 0.4 eV on average, and was from 1.0 too narrow to 0.4 too wide.", "r²SCAN+U can choose the wrong magnetic order, or give one to a crystal that really has none.", "Where Cu is beyond divalent, the gap and the moments can be false: r²SCAN with a U gave both to LaCuO₃, whose films are paramagnetic metals (Wang et al., arXiv:2504.07369, 2025)."], "caution": "Some of these results are doubtful; see the notes after them.", "structure": {"cell": {"a": 11.59, "b": 5.976, "c": 6.049, "beta": 118.66}, "sites": [["Na", "2a", 0, 0, 0], ["Na", "2b", 0, 0.5, 0], ["Na", "4f", 0.25, 0.25, 0.5], ["Cu", "2c", 0, 0, 0.5], ["Pd", "2d", 0, 0.5, 0.5], ["Pd", "4e", 0.25, 0.25, 0], ["O", "4i", 0.2193, 0, 0.1887], ["O", "4i", 0.274, 0, 0.8024], ["O", "8j", 0.0528, 0.2456, 0.7497]], "relaxed_in": "r²SCAN+U (U = 3 eV on Cu)", "before_relaxation": {"source": "a calculated one from the Alexandria database", "space_group": "C2/m", "cell": {"a": 11.835, "b": 6.068, "c": 6.108, "beta": 117.67}, "sites": [["Na", "2a", 0, 0, 0], ["Na", "2b", 0, 0.5, 0], ["Na", "4f", 0.25, 0.25, 0.5], ["Cu", "2c", 0, 0, 0.5], ["Pd", "2d", 0, 0.5, 0.5], ["Pd", "4e", 0.25, 0.25, 0], ["O", "4i", 0.2166, 0, 0.1873], ["O", "4i", 0.2798, 0, 0.8081], ["O", "8j", 0.0561, 0.2438, 0.7454]]}}, "values": {"formation_energy_eV_per_atom": -1.166, "energy_above_hull_meV_per_atom": 24, "band_gap_eV": 1.05, "density_g_per_cm3": 5.44, "volume_Å3_per_atom": 11.49, "magnetic_order": "antiferromagnetic", "kind_of_order_is_decided_in_this_method": true, "net_moment_μB_per_formula_unit": 0.0, "dimensions_of_bonding": 3, "is_polar": false, "nearest_neighbours_Å": {"Cu–O": 1.98, "Pd–O": 2.01, "Na–O": 2.23}, "neighbours": {"Na1": "6 O (2 at 2.23 and 4 at 2.39 Å) [NaO₆ octahedron, angles 75 to 105°]", "Na2": "6 O (2 at 2.30 and 4 at 2.42 Å) [NaO₆ octahedron, angles 76 to 104°]", "Na3": "6 O (2 at 2.27, 2 at 2.29 and 2 at 3.08 Å), 2 Na at 2.99 Å and 2 Pd at 3.02 Å [2 more O at 3.29 Å]", "Cu": "6 O (4 at 1.98 and 2 at 2.80 Å) [CuO₄ square, angles 84 to 96°]", "Pd1": "6 O (4 at 2.02 and 2 at 2.87 Å) [PdO₄ square, angles 82 to 98°]", "Pd2": "6 O (4 at 2.01 and 2 at 2.05 Å) [PdO₆ octahedron, angles 84 to 96°]", "O1": "3 Pd (2 at 2.01 and 1 at 2.87 Å) and 3 Na (1 at 2.23 and 2 at 2.29 Å)", "O2": "2 Pd at 2.01 Å (96° apart), 3 Na (2 at 2.27 and 1 at 2.30 Å) and 1 Cu at 2.80 Å", "O3": "1 Cu at 1.98 Å, 2 Pd at 2.02 and 2.05 Å and 3 Na (1 at 2.39, 1 at 2.42 and 1 at 3.08 Å)"}, "shortest_distances_of_other_pairs_Å": {"Cu–Pd": 2.99, "Pd–Pd": 2.99, "Na–Cu": 3.02}, "lowest_mixture_of_other_formulas": [{"formula": "Na2PdO3", "space_group": "Fddd", "share_of_atoms": 0.675, "formation_energy_eV_per_atom": -1.326, "structure_is_by_analogy": true}, {"formula": "NaPd3O4", "space_group": "Pm-3n", "share_of_atoms": 0.2, "formation_energy_eV_per_atom": -0.965, "structure_is_from": "the Materials Project"}, {"formula": "CuO", "space_group": "C2/c", "share_of_atoms": 0.125, "formation_energy_eV_per_atom": -0.813, "structure_is_from": "the Materials Project"}], "energy_above_that_mixture_meV_per_atom": 24}, "notes_on_the_results": {"notes": ["Through their 6 O, Na1 and Na3 each share edges with 6 Na, 2 Cu and 4 Pd, and corners with 6 Pd. Through its 6 O, Na2 shares edges with 6 Na and 6 Pd, and corners with 6 Cu. Through its 6 O, Cu shares edges with 6 Na and 6 Pd, and corners with 6 Na. Through its 6 O, each Pd shares edges with 6 Na, 2 Cu and 4 Pd, and corners with 6 Na.", "Occupations of the d shells' natural orbitals, out of 1 for each spin, with U = 3 eV on Cu: Cu, majority 1.00 × 2, 0.99 × 2, 0.98 and minority 1.00, 0.99 × 2, 0.98, 0.39.", "The electrons with a U may settle in several states, and this is the lowest that a search found in this cell.", "Whether the band gap is direct is left open, since the calculated cell, of 32 atoms, is nearly 4 copies of a smaller one, whose bands it folds together."]}, "run_times": {"relaxation_and_ground_state": ["The learned potential PET-MAD, first guess at the structure, which DFT may not use (16 atoms): 15 s on 4 vCPUs (Intel Xeon).", "r²SCAN+U single point, 7 runs (16 atoms): from 17 s (60 k-points, light settings) to 89 s (60 k-points, spin-polarised, light settings) on 4 vCPUs (Intel Xeon), summing to 4.1 min.", "r²SCAN+U single point, 10 runs (spin-polarised): from 6 s (32 atoms, 36 k-points, light settings) to 72 s (32 atoms, 120 k-points) on 16 vCPUs, summing to 4.2 min.", "r²SCAN+U search for the lowest filling of the orbitals, 2 runs (spin-polarised, light settings): 19 s (16 atoms, 16 k-points) and 67 s (32 atoms, 8 k-points) on 4 vCPUs (Intel Xeon).", "r²SCAN+U relaxation (16 atoms, 60 k-points, spin-polarised, 6 steps): 21 s on 16 vCPUs (Intel Xeon).", "r²SCAN+U single point with band energies, 2 runs (32 atoms, 120 k-points, spin-polarised): 1.8 min (bands at 29 k-points) and 2.8 min (bands at 104 k-points) on 16 vCPUs (Intel Xeon).", "Together these used 2.8 vCPU-hours."]}}